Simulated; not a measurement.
{"formula": "Ca2BiCrO6", "space_group": "P2_1/m", "property": "orbital make-up of the electronic states", "method": {"name": "r²SCAN+U (U = 1 eV on Cr), with Löwdin's projections of the states", "program": "our DFT code", "known_error": "In our tests on eleven compounds of Cr to Ni, VASP's U, which acts on other orbitals than our DFT code's, gave the d states 1 to 9 points more of the valence edge, in one made the lowest empty state another band's, and moved the d states' centre up by up to 0.4 eV and the anion's p down by up to 0.6 in the five where those were compared, while another choice of orbitals often changes a share by 10 to 60% of itself."}, "notes": ["Our DFT code projects the states on free atoms' orbitals, made orthogonal by Löwdin's method, and our own script averages over energy, so counts and shares are approximate.", "A shell's centre is the mean energy of the middle 80% of its filled states, over all its element's atoms, and its marks are the means around their 10% and 90% points. Its count includes its share of the bonds, so a formally empty shell has one too.", "What a shell has below the lowest energy that is counted, as in the 2s bands of N, O and F, is left out, so its count can be short.", "Energies are from the valence-band top, and states are counted down to −12 eV, or −17 for Bi 6s. A shell may have gaps between its marks, so its centre is a mean and needn't be a level. Weight in a distant band can pull a mark far out, and the centre too.", "The U lowers the filled states of the shell that it acts on and raises the empty ones, so these figures depend on its size.", "The shares of the highest filled and the lowest empty state are means over any states that are degenerate with them. Those within 0.3 eV can differ, since a flatter band nearby can outweigh that state.", "The rest of the states lies in shells that aren't named, such as most elements' outer s, or in no orbital, as between the atoms. Most metals' empty p shells aren't projected on, so their neighbours' counts and shares take in part of that weight.", "The empty d shell of Ca is projected on for the shares, and not for the counts.", "The d shell of Ca is wide enough to take in part of the neighbours' states, so its weight in the filled states can be too high.", "These states are calculated without spin–orbit coupling, which would split Bi 6p.", "The remaining notes are on the crystal's structure and ground state.", "In our tests on oxides, the gap in r²SCAN with a U missed measured ones by 0.5 eV on average, and was about as often too wide as too narrow.", "r²SCAN+U can choose the wrong magnetic order, or give one to a crystal that really has none."], "values": {"filled_shells": {"Cr 3d": {"electrons_per_atom": 4.1, "centre_eV": -2.07, "lower_mark_eV": -4.4, "upper_mark_eV": -0.1}, "Bi 6s": {"electrons_per_atom": 0.9, "centre_eV": -9.9, "lower_mark_eV": -10.7, "upper_mark_eV": -7.0}, "Bi 6p": {"electrons_per_atom": 1.1, "centre_eV": -5.28, "lower_mark_eV": -6.3, "upper_mark_eV": -3.4}, "O 2p": {"electrons_per_atom": 5.1, "centre_eV": -2.84, "lower_mark_eV": -5.3, "upper_mark_eV": -1.1}}, "shares_within_0.3_eV_of_the_valence_band_top_percent": {"Cr 3d": 48, "O 2p": 46, "Ca 3d": 2, "the rest": 3}, "shares_within_0.3_eV_of_the_conduction_band_bottom_percent": {"O 2p": 48, "Bi 6s": 23, "Cr 3d": 18, "Ca 3d": 1, "the rest": 10}, "shares_of_the_highest_filled_state_percent": {"O 2p": 49, "Cr 3d": 46, "Ca 3d": 2, "the rest": 3}, "shares_of_the_lowest_empty_state_percent": {"O 2p": 47, "Bi 6s": 21, "Cr 3d": 14, "Ca 3d": 1, "the rest": 18}}, "structure": {"cell": {"a": 5.441, "b": 7.956, "c": 5.654, "beta": 89.84}, "sites": [["Ca", "2e", 0.0198, 0.25, 0.4243], ["Ca", "2e", 0.4917, 0.25, 0.9542], ["Cr", "2a", 0, 0, 0], ["Bi", "2d", 0.5, 0, 0.5], ["O", "2e", 0.614, 0.25, 0.542], ["O", "2e", 0.9052, 0.25, 0.0328], ["O", "4f", 0.1912, 0.0554, 0.7034], ["O", "4f", 0.2983, 0.056, 0.1963]], "relaxed_in": "r²SCAN+U (U = 1 eV on Cr)", "starting_structure": "a guess, made by putting other elements into a known structure and scaling its cell"}, "ground_state": {"method": "r²SCAN+U", "program": "our DFT code", "energy_above_hull_meV_per_atom": 117, "magnetic_order": "antiferromagnetic"}, "notes_on_the_results": {"notes": ["The remaining notes are on the crystal's structure and ground state.", "The crystal lies 117 meV per atom above another structure of this formula, one from OQMD in space group Cmc2_1."]}, "run_times": {"this_property": ["Our DFT code, r²SCAN+U single point with density of states, 2 runs (20 atoms, 120 k-points, 700-point k-mesh for the density of states, spin-polarised): 2.0 to 2.4 min each on 16 vCPUs (AMD EPYC).", "Of these, the runs added for the analysis of the shells (methods run: r²SCAN+U) used 33 vCPU-minutes.", "Of these, the runs added for the analysis of the band edges (methods run: r²SCAN+U) used 39 vCPU-minutes.", "A calculation may also rest on runs that weren't added for it."]}}